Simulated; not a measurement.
{"formula": "CsCuS4", "space_group": "P2_12_12_1", "property": "point defect", "of": {"defect": "As on S's site", "site": ["S", "4a", 0.1506, 0.3597, 0.8486]}, "method": {"name": "HSE06 supercell at one k-point, with the atoms held where r²SCAN+rVV10 left them after a search in PBEsol, and corrected for its size", "program": "VASP 6.6.1, with our DFT code for the band gap and the permittivities, and pydefect 0.10.1 for the correction"}, "notes": ["Only the nearest neighbours are listed, so longer bonds may be left out.", "The remaining notes are on the crystal's structure and ground state.", "r²SCAN+rVV10 puts Cu's and Ag's filled d levels too high, so such a compound's gap is typically 0.6 to 1.1 eV too narrow, and can close."], "caution": "Some of these results are doubtful; see the notes after them.", "values": {"host_band_gap_eV": 2.85, "stable_charges": [1, 0, -1], "transition_levels": [{"charges": "+1/0", "above_valence_band_eV": 0.53, "below_conduction_band_eV": 2.32}, {"charges": "0/-1", "above_valence_band_eV": 1.46, "below_conduction_band_eV": 1.39}]}, "structure": {"cell": {"a": 5.208, "b": 8.713, "c": 13.472}, "sites": [["Cs", "4a", 0.1633, 0.0713, 0.3353], ["Cu", "4a", 0.0338, 0.1423, 0.0623], ["S", "4a", 0.0682, 0.568, 0.9239], ["S", "4a", 0.1212, 0.706, 0.5926], ["S", "4a", 0.1506, 0.3597, 0.8486], ["S", "4a", 0.1818, 0.9007, 0.0963]], "relaxed_in": "r²SCAN+rVV10", "starting_structure": "a measured one from the Crystallography Open Database"}, "ground_state": {"method": "r²SCAN+rVV10", "program": "our DFT code", "energy_above_hull_meV_per_atom": 5, "magnetic_order": "none"}, "notes_on_the_results": {"notes": ["Charges from +1 to −1 were calculated, in a supercell of 48 atoms whose images lie 10.2 Å apart. There, at one mean-value k-point, away from Γ, VASP relaxed eleven defect structures with PBEsol, and then, with r²SCAN+rVV10, the best at each charge that the defect held. A relaxation stops, often at its first step in the second functional, once it is predicted to gain under 4 meV more in the first or 8 meV in the second, and that gain is counted. One that runs out of steps may have up to 50 meV left. The size correction (after Kumagai and Oba) uses a static permittivity of 5.4 to 8.6 by axis. Of three sites it is on the one that is lowest at a charge of −1, by 0.84 and 0.91 eV in PBEsol. Its other charges were started only there, and on another site its levels may differ. Of the four sites that S has, only three were calculated.", "VASP then ran HSE06 on three of the defect's structures and on the perfect cell, with the atoms held. Those are the states that were stable in r²SCAN or might become so, and the hybrid hasn't tested any other charge. The valence-band top is the perfect cell's highest level, moved by r²SCAN's step from its k-point to the true top, and the gap of 2.8 eV is HSE06's by our DFT code.", "As the Fermi level rises through the gap, the defect's charge goes from +1 to 0, then −1. (+1/0) lies 0.53 eV above the valence-band top and 2.32 eV below the conduction-band bottom. (0/−1) lies 1.46 eV above the valence-band top and 1.39 eV below the conduction-band bottom.", "Counting from the valence-band top, the study from r²SCAN+rVV10's energies, in the same gap, has (+1/0) at 0.70 eV; (0/−1) at 1.48 eV.", "At a charge of −1, it has 2 S at 2.28 Å and 1 Cu at 2.37 Å, where S had 2 S at 2.11 Å and 1 Cu at 2.33 Å. At a charge of 0, with one unpaired electron and 58% of the atoms' spin on one As and one Cu, it has 2 S at 2.21 to 2.26 Å and 1 Cu at 2.39 Å, where S had 2 S at 2.11 Å and 1 Cu at 2.33 Å. At a charge of +1, it has 2 S at 2.17 to 2.24 Å and 1 Cu at 2.40 Å, where S had 2 S at 2.11 Å and 1 Cu at 2.33 Å, and one S atom has moved 0.7 Å off its site.", "HSE06 often makes so wide a gap too narrow, by a few tenths of an eV or, in the widest, by over 2 eV, so levels may lie further from one edge or both than is given, and one just inside the true gap may be missed."], "on_the_method": {"known_error": "Only two deep acceptors' levels were checked, which were 0.06 and 0.13 eV deeper than measured."}}, "run_times": {"this_property": ["Our DFT code, r²SCAN single point (24 atoms, 16 k-points): 16 s on 4 vCPUs (AMD EPYC).", "Our DFT code, r²SCAN single point (24 atoms, 60 k-points): 18 s on 16 vCPUs (AMD EPYC).", "Our DFT code, r²SCAN single point with band energies, 3 runs (24 atoms, 16 k-points): from 12 s (bands at 19 k-points) to 35 s (bands at 48 k-points) on 16 vCPUs (AMD EPYC), summing to 64 s.", "Our DFT code, HSE06 single point with band energies (24 atoms, 20 k-points, bands at 3 k-points): 5.0 min on 32 vCPUs (Intel Xeon).", "Our DFT code, r²SCAN single point with band energies (24 atoms, 54 k-points, bands at 4 k-points): 11 s on 16 vCPUs (AMD EPYC).", "Our DFT code, r²SCAN DFPT Γ-point phonons, permittivity and Born charges with their ground state (24 atoms, 30 k-points, further k-points of its own for the field's response): 2.4 min on 16 vCPUs (AMD EPYC).", "pydefect, finite-size charge corrections, 12 runs: 2 to 5 s each on 4 vCPUs, summing to 34 s.", "Its runs, timed or not, include those on the perfect crystal, and the semilocal search for the defect's structures."]}}